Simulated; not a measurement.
{"material": "amorphous SiO₂/largely crystalline HfO₂ with an oxide layer of 75% Ti and 25% Ce", "family": "dipole layers between amorphous silica and largely crystalline hafnia", "design": {"dopant": "Ti", "codopant": "Ce", "share": 25}, "added_cations_1e14_per_cm2": {"Ce": 1.81, "Ti": 5.44}, "method": "Learned potentials made this structure. NEP89 quenched the two films, and PET-MAD relaxed them, and then, with every mass set to 25 u, melted the middle of the stack at 5000 K, held it at 3200 K for 4.5 ps, cooled it to 1400 K in 9 ps and then to 100 K, and relaxed it. r²SCAN at 500 eV (PAW, Γ point, dipole correction) then relaxed it for up to 12 steps, towards 0.12 eV/Å. Atoms tagged 0 stayed where the potentials put them, and those tagged 2 moved as one body. The undoped stacks' and crystalline oxides' values were calculated beforehand in the DFT code, with the same PAW files. A threshold shift is the vacuum step of a blank, which is the same stack with a layer of HfO₂, less this stack's.", "check_against_measurements": "This method missed its check: for six elements, differences between mean shifts were 0.32 V off, where 0.25 was allowed and predicting no change gives 0.44. That supports a large change's direction, and not its size. The other quantities are unchecked. No measured shift was compared for Ce. Measured with Ti alone, in other stacks: about +0.25 V for 1 nm of its oxide (Maeng et al., Applied Physics Letters 96, 082905, 2010).", "limits": "There is no silicon channel, gate metal or fixed charge, and the layer was put at the interface by hand. The potentials have no explicit long-range electrostatics. PET-MAD's energies favour large dipoles more than r²SCAN's do, so it probably exaggerates differences between layers. The slab's free faces can set its gap. The melt's height is fixed by an assumed volume for each oxide, which the added thickness mostly repeats.", "note": "This is one small glass. Its step scatters from glass to glass by 0.6 to 1.2 V, depending on the layer, so only the mean of many is a prediction. A state's shares are as the DFT code divides it among the atoms, and another division would give other shares.", "zero_of_the_shifts": "The blank only adds HfO₂ to HfO₂, which should shift nothing, yet its vacuum step lies 0.26 ± 0.05 V from that of the stack with no layer, for an unknown cause. So the zero of these shifts is unsure by about that much, and those from the blank were mostly more negative than the measured ones.", "threshold_shift_of_all_cells_V": {"mean": -0.278, "standard_error": 0.061, "cells": 122, "mean_from_the_stack_with_no_layer": -0.015}, "r2SCAN": {"vacuum_step_hafnia_less_silica_eV": -0.505, "slab_gap_eV": 1.639, "highest_filled_state_shares": {"O": 0.95, "Si": 0.0, "Hf": 0.05, "Ce": 0.0, "Ti": 0.0}, "lowest_empty_state_shares": {"O": 0.03, "Si": 0.0, "Hf": 0.0, "Ce": 0.96, "Ti": 0.0}, "threshold_shift_V": -0.917, "largest_force_left_eV_per_angstrom": 0.065, "dopants": {"Ce": {"effective_coordination_number": 4.99, "oxygen_bond_angstrom": 2.201, "share_of_its_oxygens_on_Si": 0.27, "share_of_its_oxygens_on_Hf": 0.73}, "Ti": {"effective_coordination_number": 4.4, "oxygen_bond_angstrom": 1.885, "share_of_its_oxygens_on_Si": 0.28, "share_of_its_oxygens_on_Hf": 0.68}}, "Si_O_Si_bridges": 40, "oxygens_on_one_Si": 16, "O_O_bonds": 0}, "structure_from_the_learned_potentials": {"cell_angstrom": [10.5, 10.5, 29.0], "elements": "O O Si O O O O O O Si Si O Si Si Si O O O Si O O O Si O O O Si Si O O Si O O O Si O Si O O Si O O O O O Si O Si O Si Si O O Si Si Si O O O O O Si O O O O Si Si O O O O Hf Hf O Hf O O Hf O Hf O O Hf Hf O Hf O Hf O O O O O O Hf O O O O O Hf O Hf O O Hf Hf O O Hf O O O O O O O O O Hf O O O O Hf O O Hf Hf Hf O O Hf O Hf Hf O O O O O Hf O O O Ce O Ti O Ti O O O Ce Ti O O O O Ti O O O Ti O Ti O", "tags": "100001000111110101000100000111101001000111011101100111001001000100101010111212121111222121222211111122111121212122212122121122121111222222221122111111111111111111111111", "positions_angstrom": [[5.239, 4.03, 10.105], [2.27, 1.735, 8.339], [4.449, 5.534, 6.141], [8.019, 7.15, 5.149], [8.524, 3.012, 6.373], [10.136, 7.04, 10.288], [5.318, 6.712, 5.4], [0.569, 9.319, 8.589], [6.514, 10.289, 7.639], [2.896, 0.765, 9.469], [3.114, 7.336, 11.938], [5.877, 8.838, 9.748], [0.474, 0.632, 11.418], [9.224, 2.62, 15.551], [6.81, 8.898, 8.456], [9.9, 9.887, 11.289], [5.598, 1.404, 5.776], [8.35, 9.01, 9.089], [6.651, 0.181, 6.041], [6.735, 7.722, 7.347], [9.37, 0.597, 7.792], [9.962, 7.247, 12.999], [8.494, 4.187, 7.486], [1.124, 5.967, 8.264], [9.398, 8.479, 6.84], [2.342, 7.92, 7.118], [1.857, 1.486, 6.751], [9.942, 3.478, 10.108], [4.216, 1.449, 10.036], [2.269, 6.808, 10.597], [5.145, 0.818, 12.976], [7.057, 4.287, 8.186], [5.34, 2.212, 12.131], [2.818, 5.676, 6.047], [5.484, 4.293, 8.531], [3.604, 0.31, 12.98], [4.62, 2.615, 6.274], [8.17, 0.663, 5.604], [8.886, 5.684, 7.07], [2.272, 10.011, 13.406], [1.106, 8.209, 17.972], [4.649, 7.843, 11.705], [1.88, 10.378, 6.519], [5.202, 3.373, 17.194], [10.387, 2.041, 10.796], [0.958, 6.142, 9.882], [4.791, 5.529, 7.737], [4.47, 2.812, 10.9], [5.971, 10.11, 12.225], [1.972, 9.331, 7.753], [1.638, 6.504, 6.798], [8.689, 3.974, 10.979], [9.528, 5.835, 15.194], [10.16, 7.268, 14.651], [9.27, 1.555, 6.469], [6.573, 7.714, 5.727], [2.267, 8.573, 12.588], [0.367, 1.914, 6.192], [4.869, 4.063, 5.542], [7.475, 8.07, 11.651], [4.868, 2.918, 7.875], [9.285, 6.987, 6.187], [3.149, 9.836, 8.745], [2.907, 4.647, 16.168], [9.59, 3.572, 8.514], [6.321, 9.27, 5.254], [5.976, 8.717, 11.378], [9.541, 9.507, 8.096], [1.833, 0.406, 10.604], [3.066, 2.214, 5.954], [3.04, 3.454, 11.321], [0.346, 6.641, 5.796], [10.084, 1.554, 18.368], [2.826, 1.748, 18.47], [4.76, 0.914, 18.408], [3.064, 0.782, 22.314], [6.532, 6.363, 16.195], [8.314, 9.874, 21.835], [4.828, 4.906, 19.717], [6.562, 7.469, 23.848], [8.239, 9.591, 19.727], [9.529, 8.648, 15.116], [10.142, 8.361, 20.059], [2.46, 8.428, 16.476], [10.063, 6.03, 22.325], [3.06, 4.656, 23.799], [8.317, 3.365, 23.422], [5.406, 4.449, 14.976], [4.815, 8.617, 23.419], [9.262, 2.816, 13.965], [1.315, 7.146, 22.033], [4.812, 1.9, 22.028], [4.814, 7.148, 22.03], [3.062, 9.906, 23.782], [10.482, 3.286, 16.365], [5.706, 7.951, 17.289], [8.659, 6.016, 18.24], [0.976, 4.581, 13.776], [8.225, 0.411, 18.168], [10.159, 5.64, 20.192], [10.062, 7.468, 23.848], [3.064, 6.029, 22.325], [3.046, 5.855, 20.245], [1.526, 4.656, 19.672], [7.838, 3.343, 16.083], [9.371, 1.096, 16.142], [6.563, 6.032, 22.322], [4.65, 9.821, 19.675], [10.068, 2.215, 23.842], [8.75, 3.005, 18.847], [8.314, 8.62, 23.42], [8.872, 8.513, 17.953], [8.319, 4.624, 21.842], [1.318, 1.9, 22.023], [1.309, 9.871, 21.835], [1.01, 2.803, 19.018], [6.566, 9.912, 23.791], [3.345, 3.548, 19.299], [4.819, 9.872, 21.836], [10.068, 4.658, 23.8], [4.376, 2.547, 15.481], [3.064, 2.212, 23.848], [6.592, 5.933, 20.257], [4.021, 9.005, 17.708], [4.809, 4.622, 21.843], [4.813, 3.365, 23.424], [9.896, 0.503, 20.105], [6.564, 4.658, 23.793], [0.943, 4.988, 15.962], [8.21, 4.779, 19.703], [8.513, 9.704, 16.414], [3.01, 0.63, 20.214], [8.312, 7.149, 22.031], [10.066, 0.78, 22.315], [6.564, 2.218, 23.844], [1.314, 8.615, 23.42], [6.564, 0.783, 22.317], [3.066, 7.466, 23.851], [10.063, 9.91, 23.79], [8.315, 1.9, 22.029], [2.956, 1.728, 16.512], [1.279, 0.285, 18.276], [1.316, 3.364, 23.421], [1.314, 4.62, 21.84], [2.879, 8.672, 19.979], [0.624, 4.62, 10.464], [6.597, 2.065, 18.289], [0.916, 5.6, 17.945], [4.526, 5.449, 16.333], [5.507, 1.196, 14.51], [7.167, 4.962, 15.264], [2.22, 9.685, 14.988], [7.509, 5.25, 13.543], [0.989, 0.457, 12.965], [9.382, 4.675, 12.864], [1.344, 9.446, 19.75], [6.65, 9.31, 16.2], [3.301, 3.154, 13.951], [6.394, 3.55, 19.709], [3.237, 6.027, 12.881], [9.296, 8.179, 11.462], [1.158, 7.069, 15.34], [4.001, 7.196, 15.924], [6.6, 0.438, 20.214], [2.592, 4.31, 12.888], [4.855, 6.062, 18.085], [10.113, 7.094, 18.636], [6.324, 8.641, 19.111]]}, "structure_after_r2SCAN": {"cell_angstrom": [10.5, 10.5, 29.0], "elements": "O O Si O O O O O O Si Si O Si Si Si O O O Si O O O Si O O O Si Si O O Si O O O Si O Si O O Si O O O O O Si O Si O Si Si O O Si Si Si O O O O O Si O O O O Si Si O O O O Hf Hf O Hf O O Hf O Hf O O Hf Hf O Hf O Hf O O O O O O Hf O O O O O Hf O Hf O O Hf Hf O O Hf O O O O O O O O O Hf O O O O Hf O O Hf Hf Hf O O Hf O Hf Hf O O O O O Hf O O O Ce O Ti O Ti O O O Ce Ti O O O O Ti O O O Ti O Ti O", "tags": "100001000111110101000100000111101001000111011101100111001001000100101010111212121111222121222211111122111121212122212122121122121111222222221122111111111111111111111111", "positions_angstrom": [[5.221, 4.059, 10.099], [2.27, 1.735, 8.339], [4.449, 5.534, 6.141], [8.019, 7.15, 5.149], [8.524, 3.012, 6.373], [10.03, 7.086, 10.214], [5.318, 6.712, 5.4], [0.569, 9.319, 8.589], [6.514, 10.289, 7.639], [2.871, 0.766, 9.478], [2.995, 7.436, 11.926], [5.841, 8.89, 9.726], [0.386, 0.71, 11.352], [8.849, 2.864, 15.376], [6.81, 8.898, 8.456], [9.778, 10.015, 11.15], [5.598, 1.404, 5.776], [8.347, 8.997, 9.093], [6.651, 0.181, 6.041], [6.735, 7.722, 7.347], [9.37, 0.597, 7.792], [9.783, 7.503, 12.877], [8.494, 4.187, 7.486], [1.124, 5.967, 8.264], [9.398, 8.479, 6.84], [2.342, 7.92, 7.118], [1.857, 1.486, 6.751], [9.892, 3.554, 10.11], [4.159, 1.487, 10.075], [2.168, 6.924, 10.568], [4.97, 0.925, 12.982], [7.057, 4.287, 8.186], [5.195, 2.334, 12.169], [2.818, 5.676, 6.047], [5.484, 4.293, 8.531], [3.441, 0.406, 12.889], [4.62, 2.615, 6.274], [8.17, 0.663, 5.604], [8.886, 5.684, 7.07], [2.12, 10.117, 13.351], [0.712, 8.469, 17.877], [4.523, 7.958, 11.676], [1.88, 10.378, 6.519], [4.804, 3.688, 17.026], [10.353, 2.142, 10.78], [0.88, 6.218, 9.864], [4.791, 5.529, 7.737], [4.37, 2.895, 10.892], [5.831, 10.229, 12.224], [1.972, 9.331, 7.753], [1.638, 6.504, 6.798], [8.587, 4.058, 10.882], [9.219, 6.068, 15.001], [9.853, 7.518, 14.533], [9.27, 1.555, 6.469], [6.573, 7.714, 5.727], [2.138, 8.66, 12.579], [0.367, 1.914, 6.192], [4.869, 4.063, 5.542], [7.356, 8.191, 11.641], [4.868, 2.918, 7.875], [9.285, 6.987, 6.187], [3.149, 9.836, 8.745], [2.531, 4.868, 15.966], [9.59, 3.572, 8.514], [6.321, 9.27, 5.254], [5.858, 8.833, 11.37], [9.541, 9.507, 8.096], [1.748, 0.426, 10.56], [3.066, 2.214, 5.954], [2.943, 3.584, 11.201], [0.346, 6.641, 5.796], [9.619, 1.874, 18.216], [2.353, 2.048, 18.355], [4.294, 1.209, 18.272], [2.589, 1.106, 22.174], [6.118, 6.511, 16.041], [7.839, 10.198, 21.695], [4.359, 5.201, 19.597], [6.087, 7.793, 23.708], [7.81, 9.914, 19.584], [9.156, 8.864, 15.006], [9.689, 8.692, 19.937], [2.126, 8.622, 16.414], [9.588, 6.354, 22.185], [2.585, 4.98, 23.658], [7.842, 3.689, 23.281], [4.959, 4.627, 14.753], [4.34, 8.941, 23.279], [8.967, 3.079, 13.796], [0.84, 7.47, 21.892], [4.337, 2.224, 21.888], [4.339, 7.472, 21.89], [2.586, 10.23, 23.642], [10.075, 3.533, 16.236], [5.341, 8.141, 17.179], [8.209, 6.357, 18.106], [0.685, 4.809, 13.609], [7.764, 0.713, 17.988], [9.701, 5.966, 20.045], [9.587, 7.792, 23.708], [2.589, 6.353, 22.185], [2.58, 6.158, 20.098], [1.061, 4.956, 19.539], [7.44, 3.573, 15.853], [8.954, 1.343, 15.958], [6.088, 6.356, 22.182], [4.231, 10.11, 19.526], [9.592, 2.539, 23.701], [8.272, 3.335, 18.675], [7.839, 8.944, 23.28], [8.474, 8.843, 17.818], [7.844, 4.948, 21.702], [0.843, 2.224, 21.883], [0.834, 10.195, 21.694], [0.541, 3.102, 18.908], [6.091, 10.236, 23.651], [2.884, 3.86, 19.123], [4.344, 10.196, 21.696], [9.593, 4.982, 23.659], [3.978, 2.744, 15.362], [2.589, 2.536, 23.708], [6.126, 6.254, 20.11], [3.674, 9.235, 17.613], [4.334, 4.946, 21.702], [4.338, 3.689, 23.283], [9.396, 0.858, 19.966], [6.089, 4.982, 23.653], [0.577, 5.221, 15.833], [7.744, 5.11, 19.561], [8.095, 9.964, 16.248], [2.542, 0.918, 20.069], [7.837, 7.473, 21.891], [9.591, 1.104, 22.175], [6.089, 2.542, 23.704], [0.839, 8.939, 23.279], [6.089, 1.107, 22.176], [2.591, 7.79, 23.711], [9.588, 10.234, 23.65], [7.84, 2.224, 21.888], [2.517, 2.038, 16.403], [0.802, 0.588, 18.151], [0.841, 3.688, 23.281], [0.839, 4.944, 21.7], [2.45, 8.978, 19.863], [0.551, 4.713, 10.495], [6.154, 2.354, 18.2], [0.492, 5.854, 17.784], [4.161, 5.64, 16.195], [5.203, 1.343, 14.534], [6.702, 5.129, 15.032], [2.031, 9.889, 14.939], [7.179, 5.474, 13.353], [0.833, 0.539, 12.902], [9.1, 4.947, 12.738], [0.923, 9.769, 19.637], [6.271, 9.448, 16.019], [2.894, 3.211, 13.794], [5.936, 3.856, 19.6], [3.082, 6.108, 12.842], [9.154, 8.321, 11.305], [0.829, 7.315, 15.244], [3.644, 7.415, 15.829], [6.144, 0.762, 20.061], [2.307, 4.441, 12.736], [4.453, 6.31, 17.951], [9.682, 7.42, 18.517], [5.93, 8.945, 18.982]]}, "run_times": ["melt and quench of 2 cells with the learned potential PET-MAD, 64 runs (168 atoms): 2,931 to 5,860 s each on 4 vCPUs (AMD EPYC).", "r²SCAN relaxation, 128 runs (168 atoms): 215 to 11,271 s each on 16 vCPUs (AMD EPYC, Intel Xeon).", "HSE06 single point, 4 runs (168 atoms): 455 to 694 s each on 16 vCPUs (AMD EPYC)."]}